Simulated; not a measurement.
{"formula": "Ti2GeO6", "space_group": "Ibam", "property": "Seebeck coefficient against doping and temperature", "of": {"carriers": "holes"}, "method": {"name": "Boltzmann equation at a constant relaxation time, on r²SCAN's bands with spin–orbit coupling", "program": "The DFT code and BoltzTraP2 26.3.1", "known_error": "In our only tests with gaps over 1 eV in r²SCAN, on three oxides and TiCoSb, whose gaps reach 2.2 eV, it fell short of all 14 measured coefficients, typically by a third."}, "notes": ["BoltzTraP2 interpolated the bands from 110 k-points that symmetry leaves distinct, and misses further points near the edges by about 2 meV.", "Each mass is that of one parabolic band with as many holes and the same conductivity or Seebeck coefficient.", "The values without an axis are for grains of all orientations side by side.", "While one sign of carrier conducts, the coefficient depends on how the relaxation time changes with energy, and not on its length. The second set of values has scattering in proportion to the density of states, which in doped crystals missed measurements by more, nearly always falling short, and sometimes had the wrong sign.", "Doping only moves the Fermi level in the static crystal's bands, which is crude at 10²¹ per cm³. Phonon drag and polarons are left out, and whether the crystal can be so doped or so heated isn't calculated.", "The remaining notes are on the crystal's structure and ground state.", "In a wide-gap oxide of Ti, V, Nb, Ta, Mo or W, the gap in r²SCAN is typically 0 to 15% below the measured edge of absorption, by our tests."], "caution": "Some of these results are doubtful; see the notes after them.", "values": {"net_doping_per_cm3": [1e+18, 1e+19, 1e+20, 1e+21], "seebeck_coefficient_microvolt_per_K": {"300 K": [750, 552, 355, 168], "600 K": [820, 621, 423, 226], "900 K": [856, 657, 459, 261]}, "seebeck_coefficient_with_scattering_by_density_of_states_microvolt_per_K": {"300 K": [688, 489, 293, 111], "600 K": [785, 586, 389, 198], "900 K": [837, 638, 440, 246]}, "seebeck_coefficient_by_axis_microvolt_per_K": {"a": {"300 K": [767, 569, 371, 181], "600 K": [822, 624, 426, 227], "900 K": [854, 656, 458, 259]}, "b": {"300 K": [760, 562, 365, 180], "600 K": [831, 633, 435, 238], "900 K": [865, 666, 468, 270]}, "c": {"300 K": [736, 538, 340, 152], "600 K": [805, 606, 408, 211], "900 K": [844, 645, 447, 250]}}, "conductivity_over_relaxation_time_1e18_per_ohm_m_s": {"300 K": [0.0049, 0.049, 0.48, 4.2], "600 K": [0.0031, 0.031, 0.31, 2.9], "900 K": [0.0024, 0.024, 0.23, 2.2]}, "conductivity_over_relaxation_time_by_axis_1e18_per_ohm_m_s": {"a": {"300 K": [0.0017, 0.017, 0.16, 1.5], "600 K": [0.0011, 0.011, 0.11, 1.1], "900 K": [0.00087, 0.0087, 0.086, 0.82]}, "b": {"300 K": [0.0064, 0.064, 0.63, 5.7], "600 K": [0.0045, 0.045, 0.44, 4.2], "900 K": [0.0036, 0.036, 0.35, 3.4]}, "c": {"300 K": [0.0066, 0.065, 0.64, 5.4], "600 K": [0.0037, 0.037, 0.37, 3.3], "900 K": [0.0026, 0.026, 0.26, 2.5]}}, "fermi_level_below_the_valence_band_top_eV": {"300 K": [-0.17, -0.11, -0.05, 0.02], "600 K": [-0.4, -0.28, -0.16, -0.03], "900 K": [-0.64, -0.46, -0.28, -0.1]}, "conductivity_mass_in_electron_masses": {"300 K": [5.8, 5.8, 5.9, 6.7], "600 K": [9.1, 9.1, 9.2, 9.9], "900 K": [12, 12, 12, 13]}, "seebeck_mass_in_electron_masses": {"300 K": [7.3, 7.3, 7.3, 7.2], "600 K": [6.2, 6.2, 6.2, 6.0], "900 K": [5.5, 5.5, 5.5, 5.3]}, "highest_power_factor_over_relaxation_time_1e10_W_per_m_K2_s": {"300 K": 12, "600 K": 15, "900 K": 15}, "doping_at_that_power_factor_per_cm3": {"300 K": 9e+20, "600 K": 1e+21, "900 K": 1e+21}, "seebeck_coefficient_at_that_power_factor_microvolt_per_K": {"300 K": 174, "600 K": 226, "900 K": 261}, "gap_of_these_bands_eV": 4.43}, "structure": {"cell": {"a": 5.346, "b": 11.778, "c": 9.852}, "sites": [["Ti", "8j", 0.2305, 0.335, 0], ["Ge", "4a", 0, 0, 0.25], ["O", "8j", 0.0996, 0.7023, 0], ["O", "16k", 0.1903, 0.0852, 0.3502]], "relaxed_in": "r²SCAN", "starting_structure": "a calculated one from the Alexandria database"}, "ground_state": {"method": "r²SCAN", "program": "dft", "energy_above_hull_meV_per_atom": 119, "magnetic_order": "none"}, "notes_on_the_results": {"notes": ["The holes are so heavy that they may hop rather than move in bands, which the calculation assumes.", "The bands have a gap of 4.43 eV, against a gap of 4.43 eV without spin–orbit coupling.", "Within 0.3 eV of their top, the valence bands have maxima at the zone-boundary point k = (0, 1, 0) (one valley) and at a point near k = (0.5, 0.5, 0.5) (2 valleys, 0.21 eV lower). Here k is in the reciprocal axes of the conventional cell. Valleys with a barrier of under 15 meV between them count as one.", "The highest power factor is sought among the dopings of 10¹⁷ to 10²¹ per cm³ that give the coefficient the carriers' own sign, and leave the Fermi level within 0.5 eV of the gap. At 600 and 900 K it is still rising at one of those limits.", "The remaining notes are on the crystal's structure and ground state.", "The crystal's relaxation began in space group C2/c with 18 atoms in the primitive cell, and ended within 0.03 Å of the higher symmetry of space group Ibam."]}, "run_times": {"this_property": ["r²SCAN+SOC single point with band energies, 2 runs (18 atoms, 36 k-points): 24 s (bands at 46 k-points) and 42 s (bands at 100 k-points) on 16 vCPUs (AMD EPYC).", "BoltzTraP2, band interpolation and Boltzmann transport (18 atoms, 22 bands, 110 irreducible k-points): 5 s on 4 vCPUs (AMD EPYC).", "BoltzTraP2, band interpolation and search for valleys (18 atoms, 22 bands, 110 irreducible k-points): 2 s on 4 vCPUs (AMD EPYC).", "Together these used 18 vCPU-minutes."]}}